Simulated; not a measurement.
{"reaction": "[Hf(OH)₂(H₂O)₆]²⁺ + NH₂OH ⇌ [Hf(NH₂O)(OH)(H₂O)₅]²⁺ + 2 H₂O", "what": "Exchange of hydroxide, oxide or water for NH₂OH, to give Hf(IV) with 1 × hydroxylamine, at a net charge of +2", "ligand": {"name": "hydroxylamine", "as_a_neutral_molecule": "NH₂OH", "SMILES_without_its_movable_protons,_and_with_its_donors_numbered": "[NH2:1][O-:2]"}, "about": "An equilibrium in water at 25 °C and infinite dilution, of the sort that decides what wet etches, cleans and polishes dissolve and keep in solution. A complex here has one central atom, and is given in its lowest form found, with whatever number of bound waters that has. Ions and ligands are crossed to fill series, so many of these species would really precipitate, polymerise or react further, or form too slowly to be seen, and none of that is considered.", "series": ["Exchange of hydroxide, oxide or water for NH₂OH, to give M(IV) with 1 × hydroxylamine, at a net charge of +2", "Exchange of hydroxide, oxide or water for L, with a charge of 0, to give Hf(IV) with 1 × L, at a net charge of +2", "Exchange of hydroxide, oxide or water for NH₂OH, to give Hf(IV) with n × hydroxylamine, at a net charge of +2", "Exchange of hydroxide, oxide or water for NH₂OH, to give Hf(IV) with 1 × hydroxylamine, at a net charge of q"], "method": {"solvent": "There are two models of the water, both inside a continuum. The fuller one gives each solute 12 explicit outer waters, beyond any that are bound to its centre. The other has no outer waters. The continuum has no hydrogen bonds, and hydrates small or highly charged ions too weakly, so without outer waters a reaction that neutralises charge is often too favourable by many powers of ten.", "structures": "The learned potential OrbMol-v2, with a cheap continuum and corrections from DFT, searched the number of bound waters, the donors, the protons' places, the shape and the conformation. The lowest forms were then relaxed in B3LYP-D4 by PySCF, in C-PCM water with SMD's radii, with def2-SVP on H to F, def2-TZVP on heavier atoms (less the main groups' f functions), and diffuse functions on N, chalcogens and halogens. They were ranked by their free energy in ωB97M-V, the main method, less 8 kJ/mol for each bound water, which is our estimate of its gain from outer waters. The lowest was given outer waters, as were any close second and any likely form with one or two more bound waters, which may last only among outer ones. The lowest of those was then taken, by that method and the potential's vibrations, or by DFT's own where those were in doubt. It's used in every method. The model with no outer waters uses the form from which that cluster was begun, which needn't be its own lowest. Except under its clusters, a species is described below as it is with no outer waters.", "outer_waters": "The learned potential searched about 250 arrangements of the outer waters on that form, and B3LYP-D4 relaxed the whole of the likeliest cluster in which the solute keeps its protons and ligands. Its vibrations are from one-sided differences of DFT's forces, less the potential's estimate of their anharmonic error. A solute X has the chemical potential of X(H₂O)₁₂, less that of (H₂O)₁₂ at a twelfth of the liquid's concentration. One minimum so stands for the liquid's many arrangements. Bound waters may come off as it relaxes, which leaves more than 12 outer ones, and those further ones are subtracted at water's own chemical potential. The solute's conformation isn't searched again among the waters, so it may keep an inner hydrogen bond that they would really open. A free ligand, or an ion with only water's ligands, usually has the mean of two or three independent searches. Any CCSD(T) value with outer waters is ωB97M-V's, plus what CCSD(T) changes in the reaction without them, in which each proton is for this counted as H₃O⁺ less H₂O. There is none if a species has another form among the waters.", "free_energies": "All methods share the terms for nuclear motion: a rigid rotor with B3LYP-D4's unscaled harmonic vibrations, from differences of its forces, with Grimme's free-rotor entropy for modes under about 100 cm⁻¹. Small imaginary wavenumbers, which waters' nearly free turns often give, count as real. The terms include the spin's multiplicity and the symmetry number, which for a complex and its clusters is that of its donors on the nearest ideal polyhedron, halved if it's chiral and its ligand isn't. A linear complex has the whole molecule's, if that is larger. Other forms, conformers and orbital degeneracy aren't counted. Solutes are at 1 mol/L, and water is the pure liquid.", "stand_ins": "So it searched again, with a closed-shell element standing in for the centre, for the outer waters of [Hf(OH)₂(H₂O)₆]²⁺, and for the outer waters of [Hf(NH₂O)(OH)(H₂O)₅]²⁺. DFT relaxed both results with the real element, and the second was taken if it was clearly lower or a new form.", "energies": "Final energies are single points by PySCF, in the def2-TZVPD basis with density fitting, in SMD's continuum of water at 25 °C, with SMD18's radii for Br and I and at least 2 Å for each metal. Elements past Kr have def2's scalar-relativistic core potentials, and there is no other relativity, no spin–orbit coupling and no counterpoise correction. The second continuum is C-PCM, with 1.2 times the van der Waals radii (1.32 Å for H, and at least 2.4 Å for metals) and no surface tensions. The values in a vacuum are on the same structures. There most ions with two or more negative charges don't bind their last electrons, which only the basis holds in. CCSD(T) is a composite estimate of its basis limit in a vacuum, with ωB97M-V's solvation energy added: Hartree–Fock in quadruple zeta, MP2's correlation extrapolated from triple and quadruple zeta (both by PySCF), and Psi4's DLPNO-CCSD(T) less its local MP2 in triple zeta, with its normal cut-offs, but for a tight one on pairs and looser ones on triples. The bases are jun-cc-pV(n+d)Z for H, B to F and Al to Cl, cc-pwCVnZ for the d block, and aug-cc-pwCVnZ less its highest diffuse shell for the heavier p block, with core potentials from Cu on. The d block's outer cores and the heavier p block's d shells are correlated, and other cores are frozen. On 14 small reactions of ours, the local approximation was 0.014 eV (0.6% of their mean size) from canonical CCSD(T) on average, and at most 0.04 eV (3%), and bound every complex a little too weakly.", "water": "With outer waters, a water molecule's chemical potential is the step from (H₂O)₁₂ to (H₂O)₁₃, by the means of about 16 searches of each. Without them, it's that of one molecule in the continuum, at 55.34 mol/L.", "properties": "Charges, spins and Wiberg's bond orders are of ωB97M-V's orbitals in SMD, in intrinsic atomic orbitals that are built on the free atoms' Hartree–Fock orbitals. The frontier levels are that calculation's too, where the lowest empty one is often a diffuse state, and the dipole is about the centre of mass.", "tests": "Of 464 species that were searched again with twice the starts, 13 came out over 14 kJ/mol lower with outer waters, which is 2.5 powers of ten in a constant, and 13 as much higher. The largest fall was 25 kJ/mol. Of 925 searches of outer waters on ions that had several, 1 ended over 25 kJ/mol above their middle one, or the lower of two. Such a stray is left out, but wouldn't be noticed in a complex with a ligand, which nearly always has only one. In 189 reactions with no outer waters, ωB97M-V/def2-QZVPPD was 2.9 kJ/mol from the main method on average (4.2% of their free energies' mean size). In 189 reactions with no outer waters, ωB97M-V by Psi4 was 0.9 kJ/mol from the main method on average (1.3% of their free energies' mean size).", "runs": "The runs below include those on rival forms, whose warnings needn't apply to the forms that are used."}, "results": [{"model": "with 12 outer waters", "equation": "[Hf(OH)₂(H₂O)₆]²⁺ + NH₂OH ⇌ [Hf(NH₂O)(OH)(H₂O)₅]²⁺ + 2 H₂O", "known_error": "We found too few measured constants of this sort to check it. As a rough guide, this is the check of our binding constants. Against 553 binding constants that were measured, or follow from measured constants, ωB97M-V's values with 12 outer waters were 2.5 powers of ten off on average (50% of their mean size), with a mean error of +1.8.", "scatter": "Independent searches of one solute's outer waters scatter by about 6 kJ/mol, which here is a standard deviation of about 1.4 in the value.", "log₁₀ K of exchange": {"ωB97M-V": 4.4, "PBE0-D3(BJ)": 6.8, "r²SCAN-D4": 5.2, "CCSD(T)": 6.2}, "agreement": "The 4 methods agree in sign, and span 2.4, or 55% of ωB97M-V's value. They share the structures and the model of the water, whose errors aren't in that spread."}, {"model": "with no outer waters", "equation": "[Hf(OH)₂(H₂O)₆]²⁺ + NH₂OH ⇌ [Hf(NH₂O)(OH)(H₂O)₅]²⁺ + 2 H₂O", "known_error": "We found too few measured constants of this sort to check it. As a rough guide, this is the check of our binding constants. Against 553 binding constants that were measured, or follow from measured constants, ωB97M-V's values with no outer waters were 9.3 powers of ten off on average (185% of their mean size), with a mean error of +9.3.", "log₁₀ K of exchange": {"ωB97M-V": 6.1, "PBE0-D3(BJ)": 7.9, "r²SCAN-D4": 7.0, "LC-ωPBE-D3(BJ)": 7.6, "CCSD(T)": 8.0}, "agreement": "The 5 methods agree in sign, and span 1.9, or 31% of ωB97M-V's value. They share the structures and the model of the water, whose errors aren't in that spread.", "in_another_continuum": {"ωB97M-V in C-PCM": 5.7}}], "free_energy's_parts_kJ_per_mol": {"ωB97M-V energy in a vacuum": 19.5, "ωB97M-V SMD solvation": -34.2, "B3LYP-D4 nuclear motion, with spin and symmetry": -20.2, "total with no outer waters": -34.8, "ωB97M-V change to the model with outer waters": 9.9, "total with 12 outer waters": -24.9}, "species": [{"species": "[Hf(OH)₂(H₂O)₆]²⁺", "spin": "singlet", "coordination_number": 8, "shape": "dodecahedral", "bonds_to_the_centre": [{"donor": "OH", "B3LYP-D4_lengths_Å": [2.014, 2.015], "ωB97M-V_bond_orders": [0.83, 0.83]}, {"donor": "H₂O", "B3LYP-D4_lengths_Å": [2.299, 2.301, 2.313, 2.314, 2.368, 2.37], "ωB97M-V_bond_orders": [0.34, 0.34, 0.34, 0.34, 0.3, 0.3]}], "ωB97M-V_charges_e": {"Hf": 1.75, "H₂O, on average": 0.2, "OH, on average": -0.47}, "most_positive_proton": {"on": "O", "ωB97M-V_charge_e": 0.444, "B3LYP-D4_bond_length_Å": 0.971}, "ωB97M-V_levels_eV": {"highest filled": -10.858, "lowest empty": 0.367}, "ωB97M-V_dipole_D": 13.22, "ωB97M-V_SMD_solvation_energy_kJ_per_mol": -984.5, "CCSD_T1_diagnostic": 0.013, "B3LYP-D4_zero_point_energy_kJ_per_mol": 460.3, "symmetry_number": 1.0, "searched": {"relaxations by the learned potential": 264, "constitutions ranked by DFT": 10, "forms that DFT began to relax": 6}, "other_forms": [{"form": "[Hf(OH)₂(H₂O)₅]²⁺", "spin": "singlet", "shape": "pentagonal bipyramidal", "donors": {"H₂O": 5, "OH": 2}, "free_energy_above_it_with_no_outer_waters_kJ_per_mol": {"ωB97M-V": -10.1, "PBE0-D3(BJ)": -17.0, "r²SCAN-D4": -9.5, "LC-ωPBE-D3(BJ)": -16.7}}, {"form": "[Hf(OH)₂(H₂O)₄]²⁺", "spin": "singlet", "shape": "octahedral", "donors": {"OH": 2, "H₂O": 4}, "free_energy_above_it_with_no_outer_waters_kJ_per_mol": {"ωB97M-V": -8.2, "PBE0-D3(BJ)": -18.9, "r²SCAN-D4": -3.6, "LC-ωPBE-D3(BJ)": -21.2}}], "forms_compared_with_outer_waters": {"about": "Each is from its own search, and as DFT left it. Their free energies are by ωB97M-V and the learned potential's vibrations, and are unsure by about 10 kJ/mol. ", "forms": [{"form": "[Hf(OH)₂(H₂O)₆]²⁺", "spin": "singlet", "shape": "dodecahedral", "donors": {"H₂O": 6, "OH": 2}, "free_energy_kJ_per_mol": 0}, {"form": "[Hf(OH)₂(H₂O)₅]²⁺", "spin": "singlet", "shape": "capped trigonal prismatic", "donors": {"H₂O": 5, "OH": 2}, "free_energy_kJ_per_mol": 2}]}, "its_clusters_with_outer_waters": [{"hydrogen_bonds_given_to_the_outer_waters": 8, "hydrogen_bonds_taken_from_them": 2, "ωB97M-V_charge_on_them_e": 0.48, "B3LYP-D4_bonds_to_the_centre_Å": {"OH": [2.056, 2.064], "H₂O": [2.227, 2.276, 2.305, 2.316, 2.347, 2.364]}, "ωB97M-V_chemical_potential_less_that_with_no_outer_waters_kJ_per_mol": -42.9}, {"hydrogen_bonds_given_to_the_outer_waters": 10, "hydrogen_bonds_taken_from_them": 3, "ωB97M-V_charge_on_them_e": 0.54, "B3LYP-D4_bonds_to_the_centre_Å": {"OH": [2.065, 2.069], "H₂O": [2.242, 2.246, 2.3, 2.319, 2.34, 2.371]}, "ωB97M-V_chemical_potential_less_that_with_no_outer_waters_kJ_per_mol": -46.0}]}, {"species": "NH₂OH", "spin": "singlet", "the_ligands'_movable_protons_are_on": {"O on N": 1}, "most_positive_proton": {"on": "O", "ωB97M-V_charge_e": 0.421, "B3LYP-D4_bond_length_Å": 0.969}, "ωB97M-V_most_negative_donor's_charge_e": -0.55, "ωB97M-V_levels_eV": {"highest filled": -10.035, "lowest empty": 1.509}, "ωB97M-V_dipole_D": 0.78, "ωB97M-V_SMD_solvation_energy_kJ_per_mol": -21.9, "CCSD_T1_diagnostic": 0.0104, "B3LYP-D4_zero_point_energy_kJ_per_mol": 104.1, "symmetry_number": 1, "searched": {"relaxations by the learned potential": 132, "constitutions ranked by DFT": 2, "forms that DFT began to relax": 3}, "its_clusters_with_outer_waters": [{"hydrogen_bonds_given_to_the_outer_waters": 2, "hydrogen_bonds_taken_from_them": 2, "ωB97M-V_charge_on_them_e": -0.06, "ωB97M-V_chemical_potential_less_that_with_no_outer_waters_kJ_per_mol": 6.5}, {"hydrogen_bonds_given_to_the_outer_waters": 2, "hydrogen_bonds_taken_from_them": 2, "ωB97M-V_charge_on_them_e": -0.05, "ωB97M-V_chemical_potential_less_that_with_no_outer_waters_kJ_per_mol": 9.8}, {"hydrogen_bonds_given_to_the_outer_waters": 1, "hydrogen_bonds_taken_from_them": 2, "ωB97M-V_charge_on_them_e": -0.06, "ωB97M-V_chemical_potential_less_that_with_no_outer_waters_kJ_per_mol": 15.2}]}, {"species": "[Hf(NH₂O)(OH)(H₂O)₅]²⁺", "spin": "singlet", "coordination_number": 8, "shape": "distorted dodecahedral", "bonds_to_the_centre": [{"donor": "O on N of NH₂O", "B3LYP-D4_lengths_Å": [2.054], "ωB97M-V_bond_orders": [0.68]}, {"donor": "amine N of NH₂O", "B3LYP-D4_lengths_Å": [2.234], "ωB97M-V_bond_orders": [0.43]}, {"donor": "OH", "B3LYP-D4_lengths_Å": [2.012], "ωB97M-V_bond_orders": [0.84]}, {"donor": "H₂O", "B3LYP-D4_lengths_Å": [2.263, 2.289, 2.298, 2.3, 2.341], "ωB97M-V_bond_orders": [0.37, 0.35, 0.34, 0.34, 0.31]}], "ωB97M-V_charges_e": {"Hf": 1.71, "NH₂O": -0.29, "OH": -0.46, "H₂O, on average": 0.21}, "most_positive_proton": {"on": "O", "ωB97M-V_charge_e": 0.448, "B3LYP-D4_bond_length_Å": 0.972}, "ωB97M-V_levels_eV": {"highest filled": -10.302, "lowest empty": 0.402}, "ωB97M-V_dipole_D": 15.04, "ωB97M-V_SMD_solvation_energy_kJ_per_mol": -979.0, "CCSD_T1_diagnostic": 0.0143, "B3LYP-D4_zero_point_energy_kJ_per_mol": 440.1, "symmetry_number": 0.5, "searched": {"relaxations by the learned potential": 352, "constitutions ranked by DFT": 56, "forms that DFT began to relax": 11}, "other_forms": [{"form": "[Hf(NH₂OH)(OH)₂(H₂O)₄]²⁺", "spin": "singlet", "shape": "pentagonal bipyramidal", "donors": {"O on N of NH₂OH": 1, "H₂O": 4, "OH": 2}, "the_ligands'_movable_protons_are_on": {"amine N": 1}, "free_energy_above_it_with_no_outer_waters_kJ_per_mol": {"ωB97M-V": -7.9, "PBE0-D3(BJ)": -11.5, "r²SCAN-D4": -9.2, "LC-ωPBE-D3(BJ)": -10.7}}, {"form": "[Hf(NH₂OH)(OH)₂(H₂O)₃]²⁺", "spin": "singlet", "shape": "octahedral", "donors": {"O on N of NH₂OH": 1, "OH": 2, "H₂O": 3}, "the_ligands'_movable_protons_are_on": {"amine N": 1}, "free_energy_above_it_with_no_outer_waters_kJ_per_mol": {"ωB97M-V": -1.5, "PBE0-D3(BJ)": -10.0, "r²SCAN-D4": 1.1, "LC-ωPBE-D3(BJ)": -10.5}}], "B3LYP-D4_harmonic_wavenumbers_cm⁻¹": "78 103 109 125 135 143 152 156 169 180 181 195 199 211 219 228 245 270 278 302 309 314 323 359 365 370 394 402 414 497 532 562 574 598 611 617 630 647 960 1120 1244 1563 1566 1570 1582 1586 1587 3445 3541 3736 3738 3739 3742 3744 3814 3817 3818 3820 3822 3828", "B3LYP-D4_atoms_Å": "Hf 0.000 0.000 0.000; N -2.203 0.115 -0.353; O -1.655 -1.191 -0.249; H -2.621 0.253 -1.278; H -2.905 0.266 0.378; O 0.255 0.494 -1.934; O 0.356 -1.623 1.648; O 1.150 -1.794 -0.835; O 0.032 2.296 -0.080; O 2.090 0.471 0.732; O -0.791 0.820 1.998; H 0.286 -0.172 -2.634; H 0.975 -1.426 2.371; H -0.448 -1.975 2.065; H 1.494 -2.435 -0.190; H 1.848 -1.643 -1.493; H 0.448 2.804 0.638; H 0.393 2.641 -0.914; H 2.676 -0.219 1.084; H 2.269 1.283 1.234; H -1.178 1.706 2.083; H -0.314 0.639 2.825", "forms_compared_with_outer_waters": {"about": "Each is from its own search, and as DFT left it. Their free energies are by ωB97M-V and the learned potential's vibrations, and are unsure by about 10 kJ/mol. ", "forms": [{"form": "[Hf(NH₂O)(OH)(H₂O)₅]²⁺", "spin": "singlet", "shape": "dodecahedral", "donors": {"amine N of NH₂O": 1, "O on N of NH₂O": 1, "OH": 1, "H₂O": 5}, "free_energy_kJ_per_mol": 0}, {"form": "[Hf(NH₂OH)(OH)₂(H₂O)₄]²⁺", "spin": "singlet", "shape": "pentagonal bipyramidal", "donors": {"O on N of NH₂OH": 1, "H₂O": 4, "OH": 2}, "the_ligands'_movable_protons_are_on": {"amine N": 1}, "free_energy_kJ_per_mol": 3}, {"form": "[Hf(NH₂OH)(OH)₂(H₂O)₅]²⁺", "spin": "singlet", "shape": "dodecahedral", "donors": {"O on N of NH₂OH": 1, "H₂O": 5, "OH": 2}, "the_ligands'_movable_protons_are_on": {"amine N": 1}, "free_energy_kJ_per_mol": 16}]}, "its_clusters_with_outer_waters": [{"hydrogen_bonds_given_to_the_outer_waters": 9, "hydrogen_bonds_taken_from_them": 3, "ωB97M-V_charge_on_them_e": 0.54, "B3LYP-D4_bonds_to_the_centre_Å": {"O on N of NH₂O": [2.089], "amine N of NH₂O": [2.27], "OH": [2.059], "H₂O": [2.238, 2.245, 2.271, 2.281, 2.298]}, "ωB97M-V_chemical_potential_less_that_with_no_outer_waters_kJ_per_mol": -42.1}], "the_first_cluster's_B3LYP-D4_atoms_Å": "Hf 0.000 0.000 0.000; N -2.184 0.420 -0.455; O -1.854 -0.939 -0.208; H -2.566 0.518 -1.400; H -2.867 0.746 0.234; O 0.206 0.162 -2.042; O -0.008 -1.339 1.834; O 0.882 -1.969 -0.619; O 0.478 2.213 -0.388; O 2.102 0.229 0.734; O -0.714 1.243 1.775; H 0.133 -0.642 -2.574; H 0.551 -1.279 2.645; H -0.863 -1.758 2.079; H 1.150 -2.645 0.054; H 1.603 -1.955 -1.309; H 1.082 2.589 0.304; H 0.951 2.362 -1.247; H 2.575 -0.507 1.213; H 2.325 1.112 1.154; H -0.909 2.180 1.620; H -0.322 1.180 2.693; O -0.587 -4.564 2.429; H -1.306 -3.936 2.201; H -0.920 -5.437 2.172; O 1.705 -3.861 1.141; H 2.064 -4.655 0.716; H 0.891 -4.154 1.630; O 0.341 1.170 4.214; H -0.319 1.118 4.922; H 0.855 0.327 4.258; O 1.785 2.161 -2.795; H 2.644 1.818 -2.475; H 1.205 1.356 -2.743; O 3.292 -1.809 1.989; H 4.243 -1.969 1.898; H 2.831 -2.633 1.694; O 3.780 0.579 -1.535; H 4.700 0.697 -1.255; H 3.260 0.499 -0.707; O 2.012 3.351 4.060; H 1.377 2.612 4.224; H 1.502 4.162 4.208; O -2.462 -2.532 1.875; H -3.156 -2.235 2.481; H -2.506 -1.939 1.084; O 2.403 2.727 1.445; H 2.295 3.033 2.381; H 3.214 3.153 1.080; O 2.848 -1.855 -2.443; H 3.308 -1.019 -2.189; H 3.508 -2.554 -2.329; O 1.633 -1.202 4.022; H 2.416 -1.423 3.462; H 1.543 -1.920 4.666; O 4.626 3.878 0.313; H 5.437 3.359 0.437; H 4.522 3.938 -0.650"}], "run_times": ["a search by a learned potential (OrbMol-v2, with a cheap continuum), with single points by B3LYP-D4 in C-PCM water in PySCF, 3 runs (3 to 23 atoms): 18 to 233 s each on 8 vCPUs (AMD EPYC).", "relaxation of the likeliest forms by B3LYP-D4 in C-PCM water, in PySCF, 3 runs (23 to 25 atoms): 289 to 770 s each on 8 vCPUs (AMD EPYC, Intel Xeon).", "a search by a learned potential (OrbMol-v2, with a cheap continuum), with single points and forces by B3LYP-D4 in C-PCM water in PySCF, 3 runs (25 to 28 atoms): 287 to 795 s each on 8 vCPUs (AMD EPYC, Intel Xeon).", "relaxation of the likeliest forms by B3LYP-D4 in C-PCM water, in PySCF, 2 runs (3 to 5 atoms): 17 to 33 s each on 4 vCPUs (AMD EPYC).", "vibrations by B3LYP-D4 in C-PCM water, in PySCF, 2 runs (3 to 5 atoms): 5 to 11 s each on 4 vCPUs (AMD EPYC).", "def2-TZVPD single points in PySCF, in four functionals in SMD water, and in ωB97M-V also in C-PCM and a vacuum, 12 runs (3 to 25 atoms): 11 to 901 s each on 4 vCPUs (AMD EPYC, Intel Xeon).", "vibrations by B3LYP-D4 in C-PCM water, in PySCF, 6 runs (17 to 23 atoms): 295 to 605 s each on 16 vCPUs (AMD EPYC, Intel Xeon).", "a search of outer waters by a learned potential (OrbMol-v2, with a cheap continuum), 10 runs (41 to 61 atoms): 557 to 1,341 s each on 32 vCPUs (AMD EPYC, Intel Xeon).", "relaxation with outer waters by B3LYP-D4 in C-PCM water, in PySCF, 17 runs (41 to 61 atoms): 406 to 1,620 s each on 16 vCPUs (AMD EPYC, Intel Xeon).", "a search of outer waters by a learned potential (OrbMol-v2, with a cheap continuum), with a closed-shell stand-in for the centre, 7 runs (56 to 61 atoms): 1,150 to 2,146 s each on 32 vCPUs (AMD EPYC, Intel Xeon).", "def2-TZVPD single points in PySCF, in three functionals in SMD water, 2 runs (56 atoms): 1,453 to 1,495 s each on 16 vCPUs (AMD EPYC, Intel Xeon).", "def2-TZVPD single points in PySCF, in three functionals in SMD water, 5 runs (58 to 61 atoms): 827 to 1,282 s each on 32 vCPUs (AMD EPYC, Intel Xeon).", "vibrations with outer waters by B3LYP-D4 in C-PCM water, in PySCF, 12 runs (41 to 59 atoms): 809 to 2,174 s each on 32 vCPUs (AMD EPYC, Intel Xeon).", "def2-TZVPD single points in PySCF, in three functionals in SMD water, 3 runs (41 atoms): 702 to 901 s each on 8 vCPUs (AMD EPYC, Intel Xeon).", "a search for forms with more bound waters by a learned potential (OrbMol-v2, with a cheap continuum), with single points by B3LYP-D4 in C-PCM water in PySCF (25 atoms): 54 s on 8 vCPUs (Intel Xeon)."]}